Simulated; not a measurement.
{"formula": "SrLaZn10", "space_group": "Pmmm", "property": "surface energy and work function", "of": {"face": "(0 1 0)", "terminations": ["half a plane of Zn, with LaZn3 at 1.34 Å beneath it as cut", "half a plane of Zn, with SrZn3 at 1.39 Å beneath it as cut"]}, "method": {"name": "r²SCAN on a slab", "program": "dft", "known_error": "In our r²SCAN tests, work functions were 0.2 eV too low on average and up to 0.7 (37 faces of 16 crystals), and five elements' mean surface energies within 21% of measurement; compounds' are untested."}, "notes": ["The surface stress is rough: in our test on one face of a metal, it went from 0.8 to 1.9 N/m with the mesh and the thickness.", "The cut leaves half of one plane on each side, and a face that ends in a whole plane can have very different values.", "The slab's two sides differ, so its energy and stress are their means, and any pair of numbers is in the order of the terminations.", "The slab is bare and stoichiometric. A learned potential (PET-OMat) chose its cut and starting positions, from which r²SCAN relaxed it, with its middle held. A reconstruction may have been missed, and no other thickness was tried."], "values": {"mean_surface_energy_J_per_m2": 1.11, "work_function_eV": [3.88, 3.79], "mean_tensile_surface_stress_averaged_over_directions_N_per_m": 0.5, "outer_atoms_move_out_from_slab_middle_A": [{"Zn": -0.3}, {"Zn": -0.31}]}, "structure": {"cell": {"a": 4.202, "b": 5.459, "c": 9.427}, "sites": [["Sr", "1a", 0, 0, 0], ["La", "1g", 0, 0.5, 0.5], ["Zn", "1d", 0.5, 0, 0.5], ["Zn", "1f", 0.5, 0.5, 0], ["Zn", "2q", 0, 0, 0.3311], ["Zn", "2r", 0, 0.5, 0.1643], ["Zn", "4v", 0.5, 0.2544, 0.2554]], "relaxed_in": "r²SCAN", "starting_structure": "a calculated one from the Alexandria database", "slab": {"atoms": 48, "thickness_A": 10.9, "surface_cell": {"a": 8.4, "b": 9.43, "gamma": 90.0}}}, "ground_state": {"method": "r²SCAN", "program": "dft", "energy_above_hull_meV_per_atom": 10, "magnetic_order": "none"}, "notes_on_the_results": {"notes": ["The cut breaks 25.2 Zn–Zn (2.62 to 3.15 Å), 15.1 La–Zn (3.16 to 3.44 Å) and 15.1 Sr–Zn (3.14 to 3.48 Å) bonds per nm², for the two new faces together.", "Another cut of this face gives 1.12 J/m², as the mean of its two sides."]}, "run_times": {"this_property": ["The learned potential PET-OMat, first guess at the structure, which DFT may not use (12 atoms): 15 s on 4 vCPUs (AMD EPYC).", "The learned potential PET-OMat, screening and relaxations of candidate slabs, 3 runs (at most 112 atoms): from 59 s (1 face) to 4.7 min (13 faces) on 16 vCPUs (AMD EPYC), summing to 6.7 min.", "r²SCAN relaxation in a fixed cell, 6 runs (cell with vacuum): from 35 s (24 atoms, 36 k-points, 5 steps) to 97 s (36 atoms, 36 k-points, 7 steps) on 16 vCPUs (AMD EPYC), summing to 6.5 min.", "r²SCAN single point, 11 runs: from 17 s (12 atoms, 910 k-points) to 78 s (36 atoms, 65 k-points, cell with vacuum) on 16 vCPUs (AMD EPYC), summing to 7.7 min.", "Together these used 5.6 vCPU-hours.", "These runs were for 6 cuts of its faces together."]}}